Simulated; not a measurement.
{"formula": "Pb3Cu2I8", "space_group": "C2/m", "property": "electric field gradients and quadrupole couplings", "method": {"name": "r²SCAN+rVV10", "program": "dft", "known_error": "In our tests on 74 crystals, 83 quadrupole couplings of various elements lay typically 10% from the measured ones, and within 25% four times in five, though small ones can be far off."}, "notes": ["The gradients are for atoms at rest. Vzz is the tensor's principal value of largest size. A coupling is the size of eQVzz/h, for the isotope's tabulated quadrupole moment Q (Stone, IAEA, INDC(NDS)-0833, 2021). A site's number counts its element's sites in the structure's order.", "Spin–orbit coupling is left out, which can move the gradients at and beside Pb and I. In our tests it moved some heavy elements' by next to nothing, and Bi's in Bi₂Se₃ by over half.", "We haven't compared a gradient at Pb1 and Pb2 with measurement, so the known error doesn't cover it.", "The remaining notes are on the crystal's structure and ground state.", "r²SCAN binds monovalent Cu in halides too weakly against divalent Cu and the metal, by 0.3 to 0.5 eV for each Cu atom in our tests against measurement. So it makes the real CuCl, CuBr and CuI unstable, and halides with less Cu too stable.", "r²SCAN+rVV10 puts Cu's and Ag's filled d levels too high, so such a compound's gap is typically 1 to 2 eV too narrow, and can close.", "With spin–orbit coupling a gap in r²SCAN+rVV10 is usually too narrow, so it needn't be nearer the real one than the gap without."], "values": {"sites": {"Pb1": {"Vzz_1e21_V_per_m2": -1.35, "asymmetry": 0.78}, "Pb2": {"Vzz_1e21_V_per_m2": -0.75, "asymmetry": 0.31}, "Cu": {"Vzz_1e21_V_per_m2": 8.14, "asymmetry": 0.0, "Vzz_axis": "towards a neighbouring Cu", "isotope": "63Cu", "quadrupole_coupling_size_MHz": 43.3, "highest_NQR_line_MHz": 21.7}, "I1": {"Vzz_1e21_V_per_m2": 3.9, "asymmetry": 0.02, "isotope": "127I", "quadrupole_coupling_size_MHz": 64.9, "highest_NQR_line_MHz": 19.5}, "I2": {"Vzz_1e21_V_per_m2": 15.2, "asymmetry": 0.14, "isotope": "127I", "quadrupole_coupling_size_MHz": 252, "highest_NQR_line_MHz": 75.4}, "I3": {"Vzz_1e21_V_per_m2": 14.9, "asymmetry": 0.4, "isotope": "127I", "quadrupole_coupling_size_MHz": 248, "highest_NQR_line_MHz": 72.4}}}, "structure": {"cell": {"a": 15.21, "b": 8.964, "c": 7.748, "beta": 109.91}, "sites": [["Pb", "2a", 0, 0, 0], ["Pb", "4h", 0, 0.2557, 0.5], ["Cu", "4i", 0.4056, 0, 0.9366], ["I", "4i", 0.1329, 0, 0.7513], ["I", "4i", 0.3672, 0, 0.2315], ["I", "8j", 0.1306, 0.2593, 0.2484]], "relaxed_in": "r²SCAN+rVV10", "starting_structure": "a calculated one from the Alexandria database"}, "ground_state": {"method": "r²SCAN+rVV10", "program": "dft", "energy_above_hull_meV_per_atom": 35, "magnetic_order": "none"}, "notes_on_the_results": {"notes": ["By Löwdin's projections, Cu's d orbitals hold 9.88 electrons, and dxy + dx²−y² − (dxz + dyz)/2 − dz² is +0.01, with z along the axis of Vzz. These counts move charge from anions to cations, so they compare only between sites with like neighbours, and to about 0.03 electron. A positive imbalance makes Vzz more positive, but uneven p orbitals, which aren't counted, often outweigh it."]}, "run_times": {"this_property": ["r²SCAN+rVV10 single point with electric field gradients (13 atoms, 96 k-points): 37 s on 16 vCPUs (Intel Xeon).", "r²SCAN+rVV10 single point (13 atoms, 96 k-points): 27 s on 16 vCPUs (Intel Xeon).", "Together these used 17 vCPU-minutes."]}}